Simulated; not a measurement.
{"formula": "SrThBr6", "space_group": "Pmma", "property": "point defect", "of": {"defect": "Tm on Th's site"}, "method": {"name": "HSE06 supercell at one k-point, with the atoms held where r²SCAN+rVV10 left them after a search in PBEsol, and corrected for its size, with the 4f electrons of Tm held in the core, as many as Tm³⁺ has", "program": "VASP 6.6.1, with our DFT code for the band gap and the permittivities, and pydefect 0.10.1 for the correction", "known_error": "This sort of defect wasn't checked systematically, but donors' levels deeper than 0.1 eV were 0.3 eV from measured ones on average, and anion vacancies' 0.5 eV; any level at which the 4f shell of Tm gains or loses an electron is missing, and so is any charge that needs one; it binds localised holes less deeply than our study in r²SCAN, by up to 2 eV in the widest gaps."}, "notes": ["Charges from +1 to −1 were calculated, in a supercell of 48 atoms whose images lie 10.2 Å apart. There, at one mean-value k-point, away from Γ, VASP relaxed nine defect structures with PBEsol, and then, with r²SCAN+rVV10, the best at each charge that the defect held. A relaxation stops, often at its first step in the second functional, once it is predicted to gain under 4 meV more in the first or 8 meV in the second, and that gain is counted. One that runs out of steps may have up to 50 meV left. The size correction (after Kumagai and Oba) uses a static permittivity of 6.8 to 12.5 by axis.", "Only the nearest neighbours are listed, so longer bonds may be left out.", "The remaining notes are on the crystal's structure and ground state.", "The gap of a halide in r²SCAN+rVV10 is typically 25 to 35% too narrow, by our tests.", "With spin–orbit coupling a gap in r²SCAN+rVV10 is usually too narrow, so it needn't be nearer the real one than the gap without."], "caution": "Some of these results are doubtful; see the notes after them.", "values": {"host_band_gap_eV": 3.81, "stable_charges": [0, -1], "further_charges_may_be_stable": true, "transition_levels": [{"charges": "0/-1", "above_valence_band_eV": null, "below_conduction_band_eV": null}]}, "structure": {"cell": {"a": 9.215, "b": 4.387, "c": 11.785}, "sites": [["Sr", "2e", 0.25, 0, 0.2379], ["Th", "2f", 0.25, 0.5, 0.7657], ["Br", "2e", 0.25, 0, 0.592], ["Br", "2f", 0.25, 0.5, 0.0487], ["Br", "4i", 0.0672, 0, 0.8638], ["Br", "4j", 0.0491, 0.5, 0.3483]], "relaxed_in": "r²SCAN+rVV10", "starting_structure": "a calculated one from the Materials Project"}, "ground_state": {"method": "r²SCAN+rVV10", "program": "our DFT code", "energy_above_hull_meV_per_atom": 32, "magnetic_order": "none"}, "notes_on_the_results": {"notes": ["VASP then ran HSE06 on three of the defect's structures and on the perfect cell, with the atoms held. Those are the states that were stable in r²SCAN or might become so, and the hybrid hasn't tested any other charge. The valence-band top is the perfect cell's highest level, moved by r²SCAN's step from its k-point to the true top, and the gap of 3.8 eV is HSE06's by our DFT code. These values leave out spin–orbit coupling, which narrows the ground state's gap by 0.17 eV.", "As the Fermi level rises through the gap, the defect's charge goes from 0 to −1. (0/−1) isn't settled: at a charge of 0, the study in r²SCAN, with self-interaction taken out, traps its hole, and the hybrid binds it less than that study does, and by under 0.6 eV if at all, on a structure from that study. It isn't known whether the defect can turn positive.", "Counting from the valence-band top, the study from r²SCAN+rVV10's energies, in the same gap, has (0/−1) at 0.97 eV. That study's energy at a charge of 0 isn't plain r²SCAN's, whose self-interaction tends to spread a carrier. The trapped hole's energy is taken from its orbital, as calculated in the same structure without that carrier.", "At a charge of −1, it has 8 Br at 2.85 to 3.07 Å, where Th had 9 Br at 3.00 to 3.34 Å (of which 1 Br is now 4.04 Å away), and lies 0.4 Å off the site.", "With self-interaction taken out, the study in r²SCAN traps a hole 0.97 eV from the valence-band top, at a charge of 0. Methods can differ by half an eV or more on such a carrier, even on one structure.", "The 4f electrons of Tm are held in the core, so any band edge, level or trapping that they would bring is left out. Much of the conduction-band bottom lies on Th, whose 5f levels r²SCAN+rVV10 misplaces, so the defect's levels are less sure than usual.", "These further numbers aren't settled. A state at a charge of 0 isn't counted, since a carrier is bound less than in r²SCAN with its self-interaction taken out. If it is counted, then by HSE06's own states, at 0 and −1, (0/−1) lies 0.49 eV above the valence-band top.", "No starting structure put a second hole into the first one's distortion, so a state with two may lie lower than any here, which would deepen its level or add one.", "HSE06 often makes so wide a gap too narrow, by a few tenths of an eV or, in the widest, by over 2 eV, so levels may lie further from one edge or both than is given, and one just inside the true gap may be missed."]}, "run_times": {"this_property": ["Our DFT code, r²SCAN single point, 2 runs (16 atoms): 13 s (24 k-points) and 20 s (84 k-points) on 4 vCPUs (AMD EPYC).", "Our DFT code, r²SCAN single point with band energies (16 atoms, 24 k-points, bands at 55 k-points): 13 s on 16 vCPUs (AMD EPYC).", "Our DFT code, r²SCAN single point with band energies (16 atoms, 24 k-points, bands at 14 k-points): 16 s on 4 vCPUs (AMD EPYC).", "Our DFT code, HSE06 single point with band energies (16 atoms, 30 k-points, bands at 1 k-point): 41 s on 32 vCPUs (AMD EPYC).", "Our DFT code, r²SCAN single point with band energies (16 atoms, 48 k-points, bands at 4 k-points): 24 s on 4 vCPUs (Intel Xeon).", "Our DFT code, r²SCAN DFPT Γ-point phonons, permittivity and Born charges with their ground state (16 atoms, 36 k-points, further k-points of its own for the field's response): 66 s on 16 vCPUs (Intel Xeon).", "pydefect, finite-size charge corrections, 21 runs: 2 to 3 s each on 4 vCPUs, summing to 45 s.", "Its runs, timed or not, include those on the perfect crystal, and the semilocal search for the defect's structures."]}}